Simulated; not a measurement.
{"formula": "Ca6AsP2N", "space_group": "P2_1/c", "property": "orbital make-up of the electronic states", "method": {"name": "r²SCAN, with Löwdin's projections of the states", "program": "our DFT code", "known_error": "In our tests on 61 crystals, our DFT code and VASP agreed within 0.05 eV on a centre and 1 point on a share nine times in ten, but another choice of orbitals often changes a share by 10 to 60% of itself, and typically moves a centre by 0.1 eV, or by 0.3 for an early metal's d and 0.7 for a metal's p."}, "notes": ["Our DFT code projects the states on free atoms' orbitals, made orthogonal by Löwdin's method, and our own script averages over energy, so counts and shares are approximate.", "A shell's centre is the mean energy of the middle 80% of its filled states, over all its element's atoms, and its marks are the means around their 10% and 90% points. Its count includes its share of the bonds, so a formally empty shell has one too.", "What a shell has below the lowest energy that is counted, as in the 2s bands of N, O and F, is left out, so its count can be short.", "Energies are from the valence-band top, and states are counted down to −12 eV, or −17 for As 4s. A shell may have gaps between its marks, so its centre is a mean and needn't be a level. Weight in a distant band can pull a mark far out, and the centre too.", "The shares of the highest filled and the lowest empty state are means over any states that are degenerate with them. Those within 0.3 eV can differ, since a flatter band nearby can outweigh that state.", "The rest of the states lies in shells that aren't named, such as most elements' outer s, or in no orbital, as between the atoms. At the lowest empty state it is so large that the named shells are a poor description. Most metals' empty p shells aren't projected on, so their neighbours' counts and shares take in part of that weight.", "The empty d shell of Ca is projected on for the shares, and not for the counts.", "The d shell of Ca is wide enough to take in part of the neighbours' states, so its weight in the filled states can be too high.", "The remaining notes are on the crystal's structure and ground state.", "The gap in r²SCAN is typically 20 to 30% too narrow, by our tests."], "values": {"filled_shells": {"As 4s": {"electrons_per_atom": 1.8, "centre_eV": -9.18, "lower_mark_eV": -9.3, "upper_mark_eV": -8.1}, "As 4p": {"electrons_per_atom": 5.0, "centre_eV": -0.94, "lower_mark_eV": -2.3, "upper_mark_eV": -0.1}, "P 3p": {"electrons_per_atom": 4.9, "centre_eV": -1.25, "lower_mark_eV": -2.3, "upper_mark_eV": -0.4}, "N 2p": {"electrons_per_atom": 4.9, "centre_eV": -1.36, "lower_mark_eV": -2.2, "upper_mark_eV": -0.8}}, "shares_within_0.3_eV_of_the_valence_band_top_percent": {"As 4p": 40, "P 3p": 31, "Ca 3d": 22, "N 2p": 4, "the rest": 4}, "shares_within_0.3_eV_of_the_conduction_band_bottom_percent": {"Ca 3d": 69, "P 3p": 2, "As 4s": 1, "the rest": 28}, "shares_of_the_highest_filled_state_percent": {"As 4p": 37, "P 3p": 33, "Ca 3d": 23, "N 2p": 5, "the rest": 3}, "shares_of_the_lowest_empty_state_percent": {"Ca 3d": 36, "As 4s": 5, "P 3p": 3, "the rest": 56}}, "structure": {"cell": {"a": 6.863, "b": 7.298, "c": 11.998, "beta": 124.81}, "sites": [["Ca", "4e", 0.1522, 0.1737, 0.4415], ["Ca", "4e", 0.2574, 0.7115, 0.4283], ["Ca", "4e", 0.3974, 0.063, 0.27], ["As", "2a", 0, 0, 0], ["P", "4e", 0.2251, 0.0701, 0.7463], ["N", "2d", 0.5, 0, 0.5]], "relaxed_in": "r²SCAN", "starting_structure": "a calculated one from the Alexandria database"}, "ground_state": {"method": "r²SCAN", "program": "our DFT code", "energy_above_hull_meV_per_atom": 94, "magnetic_order": "none"}, "run_times": {"this_property": ["Our DFT code, r²SCAN single point with density of states, 2 runs (20 atoms, 48 k-points, 384-point k-mesh for the density of states): 51 to 60 s each on 16 vCPUs (AMD EPYC).", "Of these, the runs added for the analysis of the shells (methods run: r²SCAN) used 16 vCPU-minutes.", "Of these, the runs added for the analysis of the band edges (methods run: r²SCAN) used 14 vCPU-minutes.", "A calculation may also rest on runs that weren't added for it."]}}